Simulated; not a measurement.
{"formula": "La2PdPt4Al3", "space_group": "P-4m2", "property": "optical response and colour of a metal", "method": {"name": "r²SCAN", "program": "dft", "known_error": "In our tests on 21 metals, its reflectance near 633 nm missed the measured one by 4 percentage points in the median, but by 19 to 28 in copper, TiN and AuAl₂, and in an earlier test by 38 in VN."}, "notes": ["The spectrum is that of independent particles, without local fields or spin–orbit coupling. The free electrons' damping isn't calculated, but taken as 0.1 eV. The transitions between bands are smeared by 0.1 eV, and their lifetimes, which would smooth peaks and dips, are left out.", "A reflectance is a flat surface's at normal incidence, and the colour is that of its mirror reflection in daylight. They and ε are means over polarisations. The film is free-standing and has that mean ε, and the sunlight is AM1.5G. The sphere is far smaller than the wavelength, and a value for a range is a mean over photon energy. The dip is the lowest clear local minimum from 390 to 750 nm, and its place is only rough.", "r²SCAN misplaces the f levels of La, so the transitions from or to them are unreliable.", "The lowest plasmon is taken as the first energy at which ε₁ rises through zero with an ε₂ under 2, or under 5 if that zero is sharp. The strongest peak of energy loss can lie far higher. Over 8 eV ε₁ often grazes zero, so the plasmon can be many eV wide, and another zero could have counted. Its energy hasn't been tested against measurement."], "structure": {"cell": {"a": 4.15, "c": 11.263}, "sites": [["La", "2g", 0, 0.5, 0.2416], ["Pd", "1a", 0, 0, 0], ["Pt", "1c", 0.5, 0.5, 0.5], ["Pt", "1d", 0, 0, 0.5], ["Pt", "2g", 0, 0.5, 0.8451], ["Al", "1b", 0.5, 0.5, 0], ["Al", "2g", 0, 0.5, 0.6237]], "relaxed_in": "r²SCAN", "starting_structure": "a calculated one from the Alexandria database"}, "values": {"unscreened_plasma_energy_of_free_electrons_eV": 3.63, "least_unscreened_plasma_energy_over_polarisations_eV": 3.02, "polarisation_of_plasmon_and_onset": "across c", "lowest_plasmon_eV": 13.08, "interband_onset_eV": null, "reflectance_percent": {"450 nm": 51, "550 nm": 50, "633 nm": 58, "650 nm": 59}, "permittivity_at_633_nm": {"ε1": -6.2, "ε2": 16}, "dip_in_reflectance": {"wavelength_nm": 500, "reflectance_percent": 43}, "interband_ε2": {"0.5 eV": 95, "0.75 eV": 60, "1 eV": 37, "1.25 eV": 30, "1.5 eV": 21, "2 eV": 15, "3 eV": 11, "5 eV": 8.4}, "plasmonic_quality_−ε1/ε2_at_633_nm": 0.39, "colour_CIELAB": {"L*": 76, "a*": 7, "b*": 1, "C*": 8}, "sunlight_absorbed_by_an_opaque_piece_percent": 40, "daylight_through_a_10_nm_film_percent": 33, "width_of_hyperbolic_range_eV": 0.0, "absorption_of_a_small_sphere_in_water_um2_per_um3": {"400 to 700 nm": 19, "700 to 1350 nm": 5.5}, "mean_interband_ε2_from_800_to_2500_nm": 45}, "ground_state": {"method": "r²SCAN", "program": "dft", "energy_above_hull_meV_per_atom": 81, "magnetic_order": "none"}, "notes_on_the_results": {"notes": ["The free electrons' plasma energy is 3.63 eV (3.9 across c and 3.0 along c). The plasmon is given for light polarised across c, where the crystal conducts best. That polarisation's ε₁ first rises through zero at 2.53 eV, but with an ε₂ of 12 that is too damped to count as a plasmon. The lowest zero that is sharp, or has little loss, is the plasmon at 13.08 eV.", "Up to 8 eV, the mean ε₂ of the transitions between bands has local peaks of 15 at 2.7 eV and 11 at 4.4 eV. For light polarised across c, the ε₂ of the transitions between bands is already over 1 at 0.3 eV, the lowest energy that is looked at, so no onset is given. A clear window, in which it stays under 1 just above the plasmon, is looked for only where the plasmon lies under 5 eV.", "At 633 nm, by axis, ε is −7.5 + 19i across c and −3.5 + 10i along c. Depending on the polarisation, it reflects 62% across c and 51% along c, a contrast of 10 points by the unrounded values.", "Between 0.5 and 5 eV, a small sphere of it in water absorbs with its most prominent peak at 3.48 eV, where its cross-section for each volume is 44 μm² per μm³ and ε is −1.7 + 7.0i for the polarisation that absorbs most. By 5 eV that cross-section has risen further, to 59. The sphere's plasmon needs ε₁ near −3.5 and a small ε₂.", "From 3.10 eV to 3.65 eV, ε₁ is negative for one polarisation and positive for another, and that is the widest of several such stretches. But to count as hyperbolic it has to be larger in size than ε₂ in both, and no such range is 0.05 eV wide. Within that stretch it comes nearest at 3.28 eV, where ε is −3.8 + 8.8i across c and 1.6 + 8.8i along c."]}, "run_times": {"this_property": ["r²SCAN single point with independent-particle optics (10 atoms, 324 k-points, 162-point k-mesh for the optics, 170 bands, k·p interpolation between the k-points): 2.5 min on 4 vCPUs (AMD EPYC)."]}}